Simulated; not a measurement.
{"formula": "NiSb3", "space_group": "Im-3", "property": "surface energy and work function", "of": {"face": "(2 1 1)", "terminations": ["Sb, with half a plane of Sb at 0.67 Å and Ni2Sb2 at 1.30 Å beneath it as cut", "half a plane of Sb, with Ni2Sb4 at 1.20 Å, Sb at 1.78 Å, 2 Sb at 2.43 Å and Ni2Sb2 at 3.08 Å beneath it as cut"]}, "method": {"name": "r²SCAN on a slab", "program": "dft", "known_error": "In our r²SCAN tests, work functions were 0.2 eV too low on average and up to 0.7 (37 faces of 16 crystals), and five elements' mean surface energies within 21% of measurement; compounds' are untested."}, "notes": ["The slab has no spin, so any moment that Ni would take up at the face is left out.", "The surface stress is rough: in our test on one face of a metal, it went from 0.8 to 1.9 N/m with the mesh and the thickness.", "The cut isn't flat, but goes round some atoms.", "The slab's two sides differ, so its energy and stress are their means, and any pair of numbers is in the order of the terminations.", "The slab is bare and stoichiometric. A learned potential (PET-OMat) chose its cut and starting positions, from which r²SCAN relaxed it, with its middle held. A reconstruction may have been missed, and no other thickness was tried.", "The values leave out spin–orbit coupling."], "values": {"mean_surface_energy_J_per_m2": 0.69, "work_function_eV": [4.54, 4.53], "mean_tensile_surface_stress_averaged_over_directions_N_per_m": 0.9, "outer_atoms_move_out_from_slab_middle_A": [{"Sb": -0.25}, {"Sb": -0.24}]}, "structure": {"cell": {"a": 9.187}, "sites": [["Ni", "8c", 0.25, 0.25, 0.25], ["Sb", "24g", 0, 0.1585, 0.3373]], "relaxed_in": "r²SCAN", "starting_structure": "a calculated one from the Materials Project", "slab": {"atoms": 48, "thickness_A": 11.3, "surface_cell": {"a": 7.96, "b": 12.99, "gamma": 90.0}}}, "ground_state": {"method": "r²SCAN", "program": "dft", "energy_above_hull_meV_per_atom": 15, "magnetic_order": "none"}, "notes_on_the_results": {"notes": ["The cut breaks 7.7 Ni–Sb (2.57 Å) and 3.9 Sb–Sb (2.91 to 2.99 Å) bonds per nm², for the two new faces together.", "Another cut of this face gives 0.67 J/m², as the mean of its two sides."]}, "run_times": {"this_property": ["The learned potential PET-OMat, first guess at the structure, which DFT may not use (16 atoms): 11 s on 4 vCPUs (AMD EPYC).", "The learned potential PET-OMat, screening and relaxations of candidate slabs, 3 runs (at most 112 atoms): from 1.9 min (1 face) to 3.7 min (8 faces) on 16 vCPUs (AMD EPYC), summing to 7.7 min.", "r²SCAN relaxation in a fixed cell, 6 runs (cell with vacuum): from 60 s (32 atoms, 25 k-points, 5 steps) to 5.3 min (64 atoms, 15 k-points, 8 steps) on 16 vCPUs (AMD EPYC), summing to 16 min.", "r²SCAN single point, 10 runs: from 58 s (32 atoms, 49 k-points, cell with vacuum) to 3.1 min (48 atoms, 35 k-points, cell with vacuum) on 16 vCPUs, summing to 19 min.", "Together these used 11 vCPU-hours.", "These runs were for 6 cuts of its faces together."]}}